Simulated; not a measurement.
{"series": "On HfF₄(100), SiCl₄ hands one Cl after another to one Hf atom", "what_changes": "the number that the atom has already", "about": "These values are gathered from the members' own records, and the series may have further members that aren't given here. A pair of members is compared in the methods that have both. The methods disagree on it if two put it in opposite orders, each by more than any stated margin, and it's otherwise too close to tell if one is within that margin. Signs are counted likewise. A percentage is null where the mean size is within the margin. Agreement between methods doesn't show that they're right.", "quantities": [{"quantity": "the barrier from the lowest earlier minimum on the surface to the saddle, in eV", "methods_and_checks": ["A model of a step in thermal atomic layer etching. Materials and reagents are varied systematically, so this pair needn't be a known or workable etch. A star marks what is bound to the surface. Each gas is the one written molecule, though some would condense or form dimers, as those of Al and Ga do strongly. Plane-wave PAW DFT on slabs in the DFT code, with no zero-point terms. A learned potential proposed the structures, r²SCAN+rVV10 converged them, and any other method is a single point on those. This sort missed our check against the temperatures at which chlorosilanes begin to exchange Cl for F on fluoride powders, which tests only an order. Over 14 cases, the path's highest point over the free reagent in r²SCAN+rVV10 put 16 of 22 like pairs (73%) in the measured order, where the mark was 75% and chance gives 50%. No other reagent or sort of surface was tested. Si(CH₃)₄, which doesn't react, lay above SiCl₄ on 5 of the 5 fluorides that have both values, where the mark was 5 of 6. No single step's measured barrier was found. RPBE has no dispersion term, so can put a state that dispersion binds, as it does a large adsorbed molecule, far too high. The methods' agreement is therefore also counted without it. A search with twice the effort and another seed led DFT to a highest saddle or a product over 0.1 eV lower in 8 of 28 repeated cases (by up to 1.19 eV), and to another sort of outcome in 3. On bare oxides alone, it found a lower one in 4 of 7. "], "members": [{"member": "0", "note": "F* + SiCl₄ → Cl* + SiFCl₃. Si goes to a terminal F of the same Hf atom.", "r²SCAN+rVV10": 0.85, "HSE06-D3(BJ)": 0.83, "rev-vdW-DF2": 0.8, "RPBE": 0.8, "ωB97M-V": 0.86}, {"member": "1", "note": "F* + SiCl₄ → Cl* + SiFCl₃. Si goes to a terminal F that isn't bonded to that Hf atom.", "r²SCAN+rVV10": 0.86, "HSE06-D3(BJ)": 0.9, "rev-vdW-DF2": 0.9, "RPBE": 1.14, "ωB97M-V": 0.88}, {"member": "2", "note": "No reliable value was found."}], "agreement": {"margin": 0.03, "all methods but RPBE": {"on_each_member's_sign": {"agree": 2, "disagree": 0}, "on_each_pair's_order": {"agree": 0, "disagree": 0, "too_close_to_tell": 1}}, "all methods": {"on_each_member's_sign": {"agree": 2, "disagree": 0}, "on_each_pair's_order": {"agree": 0, "disagree": 0, "too_close_to_tell": 1}}, "HSE06-D3(BJ) against r²SCAN+rVV10": {"on_each_member's_sign": {"agree": 2, "disagree": 0}, "on_each_pair's_order": {"agree": 0, "disagree": 0, "too_close_to_tell": 1}, "mean_difference": 0.01, "mean_absolute_difference_as_percent_of_the_mean_size": 3.5, "mean_absolute_difference_in_changes_between_members_as_percent_of_their_mean_size": null}, "rev-vdW-DF2 against r²SCAN+rVV10": {"on_each_member's_sign": {"agree": 2, "disagree": 0}, "on_each_pair's_order": {"agree": 0, "disagree": 0, "too_close_to_tell": 1}, "mean_difference": -0.005, "mean_absolute_difference_as_percent_of_the_mean_size": 5.3, "mean_absolute_difference_in_changes_between_members_as_percent_of_their_mean_size": null}, "ωB97M-V against r²SCAN+rVV10": {"on_each_member's_sign": {"agree": 2, "disagree": 0}, "on_each_pair's_order": {"agree": 0, "disagree": 0, "too_close_to_tell": 1}, "mean_difference": 0.015, "mean_absolute_difference_as_percent_of_the_mean_size": 1.8, "mean_absolute_difference_in_changes_between_members_as_percent_of_their_mean_size": null}, "RPBE against r²SCAN+rVV10": {"on_each_member's_sign": {"agree": 2, "disagree": 0}, "on_each_pair's_order": {"agree": 0, "disagree": 0, "too_close_to_tell": 1}, "mean_difference": 0.115, "mean_absolute_difference_as_percent_of_the_mean_size": 19.3, "mean_absolute_difference_in_changes_between_members_as_percent_of_their_mean_size": null}}}, {"quantity": "the largest rise on the whole way from the reactants to the products, any desorption included, in eV", "methods_and_checks": ["A model of a step in thermal atomic layer etching. Materials and reagents are varied systematically, so this pair needn't be a known or workable etch. A star marks what is bound to the surface. Each gas is the one written molecule, though some would condense or form dimers, as those of Al and Ga do strongly. Plane-wave PAW DFT on slabs in the DFT code, with no zero-point terms. A learned potential proposed the structures, r²SCAN+rVV10 converged them, and any other method is a single point on those. This sort missed our check against the temperatures at which chlorosilanes begin to exchange Cl for F on fluoride powders, which tests only an order. Over 14 cases, the path's highest point over the free reagent in r²SCAN+rVV10 put 16 of 22 like pairs (73%) in the measured order, where the mark was 75% and chance gives 50%. No other reagent or sort of surface was tested. Si(CH₃)₄, which doesn't react, lay above SiCl₄ on 5 of the 5 fluorides that have both values, where the mark was 5 of 6. No single step's measured barrier was found. RPBE has no dispersion term, so can put a state that dispersion binds, as it does a large adsorbed molecule, far too high. The methods' agreement is therefore also counted without it. A search with twice the effort and another seed led DFT to a highest saddle or a product over 0.1 eV lower in 8 of 28 repeated cases (by up to 1.19 eV), and to another sort of outcome in 3. On bare oxides alone, it found a lower one in 4 of 7. "], "members": [{"member": "0", "note": "F* + SiCl₄ → Cl* + SiFCl₃. Si goes to a terminal F of the same Hf atom.", "r²SCAN+rVV10": 0.85, "HSE06-D3(BJ)": 0.83, "rev-vdW-DF2": 0.8, "RPBE": 1.44, "ωB97M-V": 0.86}, {"member": "1", "note": "F* + SiCl₄ → Cl* + SiFCl₃. Si goes to a terminal F that isn't bonded to that Hf atom.", "r²SCAN+rVV10": 0.86, "HSE06-D3(BJ)": 0.9, "rev-vdW-DF2": 0.9, "RPBE": 1.8, "ωB97M-V": 0.88}, {"member": "2", "note": "No reliable value was found."}], "agreement": {"margin": 0.03, "all methods but RPBE": {"on_each_member's_sign": {"agree": 2, "disagree": 0}, "on_each_pair's_order": {"agree": 0, "disagree": 0, "too_close_to_tell": 1}}, "all methods": {"on_each_member's_sign": {"agree": 2, "disagree": 0}, "on_each_pair's_order": {"agree": 0, "disagree": 0, "too_close_to_tell": 1}}, "HSE06-D3(BJ) against r²SCAN+rVV10": {"on_each_member's_sign": {"agree": 2, "disagree": 0}, "on_each_pair's_order": {"agree": 0, "disagree": 0, "too_close_to_tell": 1}, "mean_difference": 0.01, "mean_absolute_difference_as_percent_of_the_mean_size": 3.5, "mean_absolute_difference_in_changes_between_members_as_percent_of_their_mean_size": null}, "rev-vdW-DF2 against r²SCAN+rVV10": {"on_each_member's_sign": {"agree": 2, "disagree": 0}, "on_each_pair's_order": {"agree": 0, "disagree": 0, "too_close_to_tell": 1}, "mean_difference": -0.005, "mean_absolute_difference_as_percent_of_the_mean_size": 5.3, "mean_absolute_difference_in_changes_between_members_as_percent_of_their_mean_size": null}, "ωB97M-V against r²SCAN+rVV10": {"on_each_member's_sign": {"agree": 2, "disagree": 0}, "on_each_pair's_order": {"agree": 0, "disagree": 0, "too_close_to_tell": 1}, "mean_difference": 0.015, "mean_absolute_difference_as_percent_of_the_mean_size": 1.8, "mean_absolute_difference_in_changes_between_members_as_percent_of_their_mean_size": null}, "RPBE against r²SCAN+rVV10": {"on_each_member's_sign": {"agree": 2, "disagree": 0}, "on_each_pair's_order": {"agree": 0, "disagree": 0, "too_close_to_tell": 1}, "mean_difference": 0.765, "mean_absolute_difference_as_percent_of_the_mean_size": 89.5, "mean_absolute_difference_in_changes_between_members_as_percent_of_their_mean_size": null}}}, {"quantity": "the saddle's energy from the gas, in eV", "methods_and_checks": ["A model of a step in thermal atomic layer etching. Materials and reagents are varied systematically, so this pair needn't be a known or workable etch. A star marks what is bound to the surface. Each gas is the one written molecule, though some would condense or form dimers, as those of Al and Ga do strongly. Plane-wave PAW DFT on slabs in the DFT code, with no zero-point terms. A learned potential proposed the structures, r²SCAN+rVV10 converged them, and any other method is a single point on those. This sort missed our check against the temperatures at which chlorosilanes begin to exchange Cl for F on fluoride powders, which tests only an order. Over 14 cases, the path's highest point over the free reagent in r²SCAN+rVV10 put 16 of 22 like pairs (73%) in the measured order, where the mark was 75% and chance gives 50%. No other reagent or sort of surface was tested. Si(CH₃)₄, which doesn't react, lay above SiCl₄ on 5 of the 5 fluorides that have both values, where the mark was 5 of 6. No single step's measured barrier was found. RPBE has no dispersion term, so can put a state that dispersion binds, as it does a large adsorbed molecule, far too high. The methods' agreement is therefore also counted without it. A search with twice the effort and another seed led DFT to a highest saddle or a product over 0.1 eV lower in 8 of 28 repeated cases (by up to 1.19 eV), and to another sort of outcome in 3. On bare oxides alone, it found a lower one in 4 of 7. "], "members": [{"member": "0", "note": "F* + SiCl₄ → Cl* + SiFCl₃. Si goes to a terminal F of the same Hf atom.", "r²SCAN+rVV10": 0.24, "HSE06-D3(BJ)": 0.27, "rev-vdW-DF2": 0.42, "RPBE": 1.44, "ωB97M-V": 0.24}, {"member": "1", "note": "F* + SiCl₄ → Cl* + SiFCl₃. Si goes to a terminal F that isn't bonded to that Hf atom.", "r²SCAN+rVV10": 0.28, "HSE06-D3(BJ)": 0.32, "rev-vdW-DF2": 0.52, "RPBE": 1.8, "ωB97M-V": 0.27}, {"member": "2", "note": "F* + SiCl₄ → Cl* + SiFCl₃. Si goes to a terminal F that isn't bonded to that Hf atom. The forms with several ligands are from one search alone. Its starting surface lies 0.1 eV above its lowest form. Its starting surface may be metastable. Its own record lists a doubt.", "r²SCAN+rVV10": 0.9, "HSE06-D3(BJ)": 0.96, "rev-vdW-DF2": 1.14, "RPBE": 2.43, "ωB97M-V": 0.86}], "agreement": {"margin": 0.03, "all methods but RPBE": {"on_each_member's_sign": {"agree": 3, "disagree": 0}, "on_each_pair's_order": {"agree": 2, "disagree": 0, "too_close_to_tell": 1}}, "all methods": {"on_each_member's_sign": {"agree": 3, "disagree": 0}, "on_each_pair's_order": {"agree": 2, "disagree": 0, "too_close_to_tell": 1}}, "HSE06-D3(BJ) against r²SCAN+rVV10": {"on_each_member's_sign": {"agree": 3, "disagree": 0}, "on_each_pair's_order": {"agree": 3, "disagree": 0}, "mean_difference": 0.0433, "mean_absolute_difference_as_percent_of_the_mean_size": 9.2, "mean_absolute_difference_in_changes_between_members_as_percent_of_their_mean_size": 4.5}, "rev-vdW-DF2 against r²SCAN+rVV10": {"on_each_member's_sign": {"agree": 3, "disagree": 0}, "on_each_pair's_order": {"agree": 3, "disagree": 0}, "mean_difference": 0.22, "mean_absolute_difference_as_percent_of_the_mean_size": 46.5, "mean_absolute_difference_in_changes_between_members_as_percent_of_their_mean_size": 9.1}, "ωB97M-V against r²SCAN+rVV10": {"on_each_member's_sign": {"agree": 3, "disagree": 0}, "on_each_pair's_order": {"agree": 2, "disagree": 0, "too_close_to_tell": 1}, "mean_difference": -0.0167, "mean_absolute_difference_as_percent_of_the_mean_size": 3.5, "mean_absolute_difference_in_changes_between_members_as_percent_of_their_mean_size": 6.1}, "RPBE against r²SCAN+rVV10": {"on_each_member's_sign": {"agree": 3, "disagree": 0}, "on_each_pair's_order": {"agree": 3, "disagree": 0}, "mean_difference": 1.42, "mean_absolute_difference_as_percent_of_the_mean_size": 299.3, "mean_absolute_difference_in_changes_between_members_as_percent_of_their_mean_size": 50.0}}}, {"quantity": "the adsorption energy, in eV", "methods_and_checks": ["A model of a step in thermal atomic layer etching. Materials and reagents are varied systematically, so this pair needn't be a known or workable etch. A star marks what is bound to the surface. Each gas is the one written molecule, though some would condense or form dimers, as those of Al and Ga do strongly. Plane-wave PAW DFT on slabs in the DFT code, with no zero-point terms. A learned potential proposed the structures, r²SCAN+rVV10 converged them, and any other method is a single point on those. This sort missed our check against the temperatures at which chlorosilanes begin to exchange Cl for F on fluoride powders, which tests only an order. Over 14 cases, the path's highest point over the free reagent in r²SCAN+rVV10 put 16 of 22 like pairs (73%) in the measured order, where the mark was 75% and chance gives 50%. No other reagent or sort of surface was tested. Si(CH₃)₄, which doesn't react, lay above SiCl₄ on 5 of the 5 fluorides that have both values, where the mark was 5 of 6. No single step's measured barrier was found. RPBE has no dispersion term, so can put a state that dispersion binds, as it does a large adsorbed molecule, far too high. The methods' agreement is therefore also counted without it. A search with twice the effort and another seed led DFT to a highest saddle or a product over 0.1 eV lower in 8 of 28 repeated cases (by up to 1.19 eV), and to another sort of outcome in 3. On bare oxides alone, it found a lower one in 4 of 7. "], "members": [{"member": "0", "note": "F* + SiCl₄ → Cl* + SiFCl₃.", "r²SCAN+rVV10": -0.6, "HSE06-D3(BJ)": -0.57, "rev-vdW-DF2": -0.38, "RPBE": 0.64, "ωB97M-V": -0.62}, {"member": "1", "note": "F* + SiCl₄ → Cl* + SiFCl₃.", "r²SCAN+rVV10": -0.59, "HSE06-D3(BJ)": -0.58, "rev-vdW-DF2": -0.38, "RPBE": 0.66, "ωB97M-V": -0.62}, {"member": "2", "note": "F* + SiCl₄ → Cl* + SiFCl₃. The forms with several ligands are from one search alone. Its starting surface lies 0.1 eV above its lowest form. Its starting surface may be metastable. Its own record lists a doubt. In the adsorbed complex one of the surface's F atoms has also moved 1.7 Å, and bonded to the reacting atom. ", "r²SCAN+rVV10": -0.63, "HSE06-D3(BJ)": -0.56, "rev-vdW-DF2": -0.33, "RPBE": 0.85, "ωB97M-V": -0.72}], "agreement": {"margin": 0.03, "all methods but RPBE": {"on_each_member's_sign": {"agree": 3, "disagree": 0}, "on_each_pair's_order": {"agree": 0, "disagree": 2, "too_close_to_tell": 1}}, "all methods": {"on_each_member's_sign": {"agree": 0, "disagree": 3}, "on_each_pair's_order": {"agree": 0, "disagree": 2, "too_close_to_tell": 1}}, "HSE06-D3(BJ) against r²SCAN+rVV10": {"on_each_member's_sign": {"agree": 3, "disagree": 0}, "on_each_pair's_order": {"agree": 0, "disagree": 0, "too_close_to_tell": 3}, "mean_difference": 0.0367, "mean_absolute_difference_as_percent_of_the_mean_size": 6.0, "mean_absolute_difference_in_changes_between_members_as_percent_of_their_mean_size": null}, "rev-vdW-DF2 against r²SCAN+rVV10": {"on_each_member's_sign": {"agree": 3, "disagree": 0}, "on_each_pair's_order": {"agree": 0, "disagree": 1, "too_close_to_tell": 2}, "mean_difference": 0.243, "mean_absolute_difference_as_percent_of_the_mean_size": 40.1, "mean_absolute_difference_in_changes_between_members_as_percent_of_their_mean_size": null}, "ωB97M-V against r²SCAN+rVV10": {"on_each_member's_sign": {"agree": 3, "disagree": 0}, "on_each_pair's_order": {"agree": 1, "disagree": 0, "too_close_to_tell": 2}, "mean_difference": -0.0467, "mean_absolute_difference_as_percent_of_the_mean_size": 7.7, "mean_absolute_difference_in_changes_between_members_as_percent_of_their_mean_size": null}, "RPBE against r²SCAN+rVV10": {"on_each_member's_sign": {"agree": 0, "disagree": 3}, "on_each_pair's_order": {"agree": 0, "disagree": 1, "too_close_to_tell": 2}, "mean_difference": 1.32, "mean_absolute_difference_as_percent_of_the_mean_size": 218.1, "mean_absolute_difference_in_changes_between_members_as_percent_of_their_mean_size": null}}}, {"quantity": "the reaction energy, in eV", "methods_and_checks": ["A model of a step in thermal atomic layer etching. Materials and reagents are varied systematically, so this pair needn't be a known or workable etch. A star marks what is bound to the surface. Each gas is the one written molecule, though some would condense or form dimers, as those of Al and Ga do strongly. Plane-wave PAW DFT on slabs in the DFT code, with no zero-point terms. A learned potential proposed the structures, r²SCAN+rVV10 converged them, and any other method is a single point on those. This sort missed our check against the temperatures at which chlorosilanes begin to exchange Cl for F on fluoride powders, which tests only an order. Over 14 cases, the path's highest point over the free reagent in r²SCAN+rVV10 put 16 of 22 like pairs (73%) in the measured order, where the mark was 75% and chance gives 50%. No other reagent or sort of surface was tested. Si(CH₃)₄, which doesn't react, lay above SiCl₄ on 5 of the 5 fluorides that have both values, where the mark was 5 of 6. No single step's measured barrier was found. RPBE has no dispersion term, so can put a state that dispersion binds, as it does a large adsorbed molecule, far too high. The methods' agreement is therefore also counted without it. A search with twice the effort and another seed led DFT to a highest saddle or a product over 0.1 eV lower in 8 of 28 repeated cases (by up to 1.19 eV), and to another sort of outcome in 3. On bare oxides alone, it found a lower one in 4 of 7. "], "members": [{"member": "0", "note": "F* + SiCl₄ → Cl* + SiFCl₃.", "r²SCAN+rVV10": -0.3, "HSE06-D3(BJ)": -0.29, "rev-vdW-DF2": -0.23, "RPBE": -0.1, "ωB97M-V": -0.3}, {"member": "1", "note": "F* + SiCl₄ → Cl* + SiFCl₃. The surface after is in the lowest form that was found with the ligand on that atom, and not the path's own.", "r²SCAN+rVV10": -0.18, "rev-vdW-DF2": -0.08, "RPBE": 0.15, "HSE06-D3(BJ)": -0.17, "ωB97M-V": -0.21}, {"member": "2", "note": "F* + SiCl₄ → Cl* + SiFCl₃. Its starting surface may be metastable. The surfaces before and after are each in the lowest form that was found with the ligand on that atom, and not the path's own. Its own record lists a doubt.", "r²SCAN+rVV10": 0.06, "rev-vdW-DF2": 0.11, "RPBE": 0.34, "HSE06-D3(BJ)": 0.06, "ωB97M-V": 0.06}], "agreement": {"margin": 0.03, "all methods but RPBE": {"on_each_member's_sign": {"agree": 3, "disagree": 0}, "on_each_pair's_order": {"agree": 3, "disagree": 0}}, "all methods": {"on_each_member's_sign": {"agree": 2, "disagree": 1}, "on_each_pair's_order": {"agree": 3, "disagree": 0}}, "HSE06-D3(BJ) against r²SCAN+rVV10": {"on_each_member's_sign": {"agree": 3, "disagree": 0}, "on_each_pair's_order": {"agree": 3, "disagree": 0}, "mean_difference": 0.00667, "mean_absolute_difference_as_percent_of_the_mean_size": 3.7, "mean_absolute_difference_in_changes_between_members_as_percent_of_their_mean_size": 2.8}, "rev-vdW-DF2 against r²SCAN+rVV10": {"on_each_member's_sign": {"agree": 3, "disagree": 0}, "on_each_pair's_order": {"agree": 3, "disagree": 0}, "mean_difference": 0.0733, "mean_absolute_difference_as_percent_of_the_mean_size": 40.7, "mean_absolute_difference_in_changes_between_members_as_percent_of_their_mean_size": 13.9}, "ωB97M-V against r²SCAN+rVV10": {"on_each_member's_sign": {"agree": 3, "disagree": 0}, "on_each_pair's_order": {"agree": 3, "disagree": 0}, "mean_difference": -0.01, "mean_absolute_difference_as_percent_of_the_mean_size": 5.6, "mean_absolute_difference_in_changes_between_members_as_percent_of_their_mean_size": 8.3}, "RPBE against r²SCAN+rVV10": {"on_each_member's_sign": {"agree": 2, "disagree": 1}, "on_each_pair's_order": {"agree": 3, "disagree": 0}, "mean_difference": 0.27, "mean_absolute_difference_as_percent_of_the_mean_size": 150.0, "mean_absolute_difference_in_changes_between_members_as_percent_of_their_mean_size": 36.1}}}]}